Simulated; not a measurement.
{"formula": "Ti2AlC", "space_group": "P6_3/mmc", "property": "relaxed structure and ground state", "method": {"name": "BEEF-vdW", "program": "VASP 6.6.1", "in_general": "The crystal is relaxed with density functional theory in VASP, a plane-wave PAW code, using BEEF-vdW, a nonlocal van der Waals functional that was trained on molecules, solids and surfaces, with spin. DFT starts from a learned potential's guess (PET-MAD or PET-OMat) where that lies near the starting structure, and from the starting structure too where the guess goes far. A few collinear magnetic orders are tried wherever a moment survives, and the relaxation keeps the starting symmetry unless such an order lowers it. All this is at 0 K, for perfectly ordered crystals, without zero-point energy, spin–orbit coupling or a Hubbard U. VASP gives the energies, forces and stresses, and our own optimiser moves the atoms and the cell, with the stress corrected for the finite cutoff."}, "structure": {"cell": {"a": 3.063, "c": 13.72}, "sites": [["Ti", "4f", "1/3", "2/3", 0.5838], ["Al", "2c", "1/3", "2/3", 0.25], ["C", "2a", 0, 0, 0]], "relaxed_in": "BEEF-vdW", "starting_structure": "a calculated one from the Materials Project", "before_relaxation": {"space_group": "P6_3/mmc", "cell": {"a": 3.057, "c": 13.686}, "sites": [["Ti", "4f", "1/3", "2/3", 0.584], ["Al", "2c", "1/3", "2/3", 0.25], ["C", "2a", 0, 0, 0]]}}, "values": {"volume_Å3_per_atom": 13.93, "density_g_per_cm3": 4.02, "formation_energy_eV_per_atom": -0.69, "band_gap_eV": 0.0, "magnetic_order": "none"}, "notes_on_the_results": {"notes": ["Relaxed Ti₂AlC: space group P6_3/mmc, 8 atoms in the primitive cell, 13.93 Å³ per atom, 4.02 g/cm³", "Neighbours: Ti has 3 C at 2.11 Å, 3 Al at 2.89 Å and 9 Ti (3 at 2.90 and 6 at 3.06 Å). Al has 6 Ti at 2.89 Å and 6 Al at 3.06 Å [anticuboctahedron]. C has 6 Ti at 2.11 Å [CTi₆ octahedron, angles 87 to 93°].", "Formation energy: −0.690 eV per atom, from hcp Ti (space group P6_3/mmc), fcc Al (space group Fm-3m) and graphite (space group P6_3/mmc).", "Magnetism: no moments. No lower state came from starting with parallel spins.", "Band gap (BEEF-vdW): none, so it is a metal. The density of states at the Fermi level, averaged over about 0.1 eV, is 0.34 per eV per atom."]}, "run_times": {"this_calculation": ["VASP, BEEF-vdW single point, 4 runs (8 atoms): from 24 s (300 k-points, light settings) to 98 s (507 k-points) on 16 vCPUs, summing to 3.7 min.", "The learned potential PET-OMat, finite-difference Hessian to precondition DFT's relaxation (8 atoms): 6 s on 4 vCPUs (AMD EPYC).", "VASP, BEEF-vdW relaxation (8 atoms, 300 k-points, 4 steps): 1.8 min on 16 vCPUs (Intel Xeon).", "VASP, BEEF-vdW single point with band energies (8 atoms, 507 k-points, bands at 114 k-points): 1.7 min on 16 vCPUs (Intel Xeon).", "Together these used 1.9 vCPU-hours."]}}